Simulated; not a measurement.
{"formula": "Ti4PtBi2", "space_group": "I4/mcm", "property": "magnetic ordering temperature, exchange couplings and magnons", "method": {"name": "r²SCAN linear response, with a classical Monte Carlo", "program": "The DFT code and UppASD 6.0.2"}, "notes": ["The spins are turned slightly, with all the electrons free to relax, and the energy is mapped on E = −Σ J e·e over pairs of unit vectors, so a positive J favours parallel spins.", "The Curie–Weiss temperature is much rougher than an ordering temperature, and can have the wrong sign where couplings compete.", "A coupling's neighbours are the number of such pairs that an atom of its first site has, on average.", "The values leave out spin–orbit coupling.", "The remaining notes are on the crystal's structure and ground state.", "r²SCAN can give a metal moments that are too large, or that the real one lacks, and can choose the wrong order."], "caution": "Some of these results are doubtful; see the notes after them.", "structure": {"cell": {"a": 10.576, "c": 5.167}, "sites": [["Ti", "16k", 0.0856, 0.2063, 0], ["Pt", "4a", 0, 0, 0.25], ["Bi", "8h", 0.1413, 0.6413, 0]], "relaxed_in": "r²SCAN", "starting_structure": "a calculated one, made by putting other elements into a structure from the Materials Project or the Crystallography Open Database and relaxing it with the learned potential PET-OMat"}, "values": {"curie_temperature_K": 233, "mean_field_temperature_K": 402, "curie_weiss_temperature_K": 402, "model_keeps_the_order": true, "magnon_bandwidth_meV": 396, "spin_wave_stiffness_meV_Å2": 153, "exchange_stiffness_pJ_per_m": 1.7, "mean_spins_with_what_they_induce_μB": {"Ti": 1.0}, "chief_couplings": [{"pair": "Ti–Ti", "distance_Å": 3.11, "neighbours": 1, "J_meV": 33.8}, {"pair": "Ti–Ti", "distance_Å": 3.15, "neighbours": 4, "J_meV": 17.0}, {"pair": "Ti–Ti", "distance_Å": 3.34, "neighbours": 2, "J_meV": 0.9}, {"pair": "Ti–Ti", "distance_Å": 4.72, "neighbours": 1, "J_meV": -9.3}, {"pair": "Ti–Ti", "distance_Å": 5.07, "neighbours": 2, "J_meV": -2.3}, {"pair": "Ti–Ti", "distance_Å": 5.07, "neighbours": 2, "J_meV": -0.1}, {"pair": "Ti–Ti", "distance_Å": 5.26, "neighbours": 4, "J_meV": 2.4}, {"pair": "Ti–Ti", "distance_Å": 6.33, "neighbours": 2, "J_meV": 2.1}]}, "ground_state": {"method": "r²SCAN", "program": "dft", "energy_above_hull_meV_per_atom": 7, "magnetic_order": "ferromagnetic", "kind_of_order_is_decided_in_this_method": false}, "notes_on_the_results": {"notes": ["In this calculation it is a metal.", "All of one atom's couplings add up to: Ti +104 meV. The model fades them out between 12 and 24 Å, and each sum is of the faded ones, though the chief couplings are given whole.", "In the model this order is stable against every small turn, so no spiral, canting or other order lies lower.", "Moments this small change their size as they turn, which the model leaves out, so the temperatures may be wrong by a factor of two or more.", "The magnons are from linear spin-wave theory without anisotropy. Their stiffness is the geometric mean of three principal values that run from 140 to 190 meV Å². The higher magnons would be broadened by the electrons' spin flips. The model holds these small moments at a fixed size, so its magnons may be far off.", "The response is on a k-mesh of 360 points, with a smearing of 0.1 eV.", "A metal's distant couplings converge slowly. In our test on 142 metals of up to 16 atoms, by the force theorem, a k-mesh 1.5 times as fine, with the couplings faded out by 36 Å, changed the mean-field temperature by a median 1%. It changed those stiffnesses and magnon speeds that we would give as values by a median 3%, and one in ten by over 14%, and it reversed the order's stability against small turns in 9 of the metals.", "The remaining notes are on the crystal's structure and ground state.", "The magnetic order is undecided, since the lowest states are too close to rank with confidence."]}, "run_times": {"this_property": ["r²SCAN single point (14 atoms, 48 k-points, spin-polarised, light settings): 24 s on 4 vCPUs (AMD EPYC).", "r²SCAN single point with exchange couplings (14 atoms, 360 k-points, spin-polarised): 19 min on 16 vCPUs (Intel Xeon).", "UppASD, classical Heisenberg Monte Carlo temperature scan with the model's ground state and spin waves (8 spins and 6,432 couplings per cell, supercells of some thousands of spins): 5.6 min on 4 vCPUs (AMD EPYC).", "Together these used 5.5 vCPU-hours."]}}